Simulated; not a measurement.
{"formula": "Ti2AlC", "space_group": "P6_3/mmc", "property": "the optical frequencies, with the atoms that move in each", "method": {"name": "lattice dynamics at Γ, starting from the crystal as relaxed in AM05", "program": "VASP 6.6.1", "run_in": "AM05", "as_run": ["VASP calculated the vibrations at Γ from displacements in AM05, for the relaxed crystal."], "in_general": "The harmonic frequencies at the zone centre of the primitive cell are calculated in the ground state's own method and magnetic order, for a metal or an insulator. They leave out the longitudinal shift, anharmonicity and the rest of the zone, so they can't show that a crystal is stable. Against 15 or more crystals' measurements, r²SCAN's and HSE06's highest frequency was typically 2 or 3% off, more if soft. Our DFT code gives the force constants, or VASP the forces on displaced atoms, from which our own scripts take them. The scripts impose the crystal's symmetry and the acoustic sum rule, and find the modes."}, "notes": ["VASP calculated the vibrations at Γ from displacements in AM05, for the relaxed crystal."], "values": {"lowest_optical_vibration_at_Γ_in_cm⁻¹": 98, "highest_vibration_at_Γ_without_the_longitudinal_shift_in_cm⁻¹": 668}, "structure": {"cell": {"a": 3.032, "c": 13.651}, "sites": [["Ti", "4f", "1/3", "2/3", 0.5832], ["Al", "2c", "1/3", "2/3", 0.25], ["C", "2a", 0, 0, 0]], "relaxed_in": "AM05", "starting_structure": "a calculated one from the Materials Project"}, "notes_on_the_results": {"notes": ["Optical vibrations at Γ in cm⁻¹, each with the element that has the largest share of its kinetic energy: 98 (×2, 89% Ti), 150 (90% Ti), 151 (×2, 95% Al), 179 (×2, 80% Al), 256 (80% Al), 277 (×2, 95% Ti), 278 (×2, 100% Ti), 319 (80% Al), 370 (100% Ti), 402 (80% Ti), 615 (90% C), 621 (90% C), 668 (×2, 89% C), 668 (×2, 89% C).", "Each element's frequency in cm⁻¹, if one of its atoms moved in every primitive cell, all in step, with the other atoms held, as a root mean square over sites and directions: Ti 278, Al 211 and C 617. That leaves out the forces between an atom and its own copies, the nearest 3.0 Å away, so an atom that moved alone could be far faster. The root mean square of all the frequencies at Γ, with the three acoustic ones as zero, is 381 cm⁻¹."]}, "run_times": {"this_calculation": ["VASP, AM05 forces in one displaced cell for Γ phonons, 5 runs (8 atoms, 1,024 k-points): 1.9 to 3.4 min each on 16 vCPUs, summing to 12 min."]}}